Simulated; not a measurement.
{"formula": "Yb3Rh3Ga8", "space_group": "Immm", "property": "relaxed structure and formation energy", "method": {"name": "r²SCAN", "program": "our DFT code", "known_error": "On alloys and other crystals with few anions or none in our tests, it missed measured formation enthalpies by 0.05 eV per atom and volumes by 1.5% on average. Its competing phases and elements may have used any of our builds. Put on one zero, their energies agreed within 0.13 meV per atom in nine of ten, but about one magnetic run in fifty ended in another state."}, "notes": ["A learned potential took the relaxation's first steps, and DFT finished it. No distortion of lower symmetry was looked for, except any that an order of spins or orbitals brings, so the crystal may be unstable against one.", "The hull is built from a list of measured and predicted phases of these elements, in the same method. Most of those were relaxed by a learned potential and then loosely by DFT, which in a few left the potential's cell as it was.", "In our tests the cohesive energies of 22 transition metals missed by 0.4 eV per atom on average, and a compound carries its elements' errors in proportion.", "The states at the Fermi level are averaged over about 0.1 eV.", "A label such as Yb1 counts that element's sites, in the structure's order.", "The formation energy is relative to fcc Yb, fcc Rh and α-Ga.", "Our list of phases has no other structure of this formula, so none was compared.", "r²SCAN binds trivalent Yb too weakly, by about 0.6 eV for each Yb atom beyond its usual error, and divalent YbCl₂ by 0.4, in our tests against measurement. It also puts Yb's filled 4f levels too high, which narrows the gap of a compound of divalent Yb or closes it."], "caution": "Some of these results are doubtful; see the notes after them.", "values": {"formation_energy_eV_per_atom": -0.699, "energy_above_hull_meV_per_atom": 42, "cohesive_energy_eV_per_atom": 3.92, "band_gap_eV": 0.0, "states_at_fermi_level_per_eV_per_atom": 0.71, "unenhanced_sommerfeld_coefficient_mJ_per_K2_per_mol_of_atoms": 1.68, "density_g_per_cm3": 9.25, "volume_Å3_per_atom": 17.78, "magnetic_order": "none", "kind_of_order_is_decided_in_this_method": false, "list_of_orders": [{"order": "no moments", "energy_meV_per_magnetic_atom": -2.5}, {"order": "spins opposed in none of the Yb2–Yb2 pairs at 4.16 Å, all at 4.32 Å and all at 5.57 Å (0.2 μB on Yb)", "energy_meV_per_magnetic_atom": -1.6}, {"order": "spins opposed in none of the Yb2–Yb2 pairs at 4.16 Å, none at 4.32 Å and all at 5.57 Å (0.3 μB on Yb)", "energy_meV_per_magnetic_atom": -0.3}, {"order": "parallel spins (0.3 μB on Yb)", "energy_meV_per_magnetic_atom": 0}, {"order": "spins opposed in all of the Yb2–Yb2 pairs at 4.16 Å, all at 4.32 Å and half at 5.57 Å (0.3 μB on Yb)", "energy_meV_per_magnetic_atom": 0.9}], "formation_energy_with_spin_orbit_eV_per_atom": -0.71, "band_gap_with_spin_orbit_eV": 0.0, "states_at_fermi_level_with_spin_orbit_per_eV_per_atom": null, "dimensions_of_bonding": 3, "is_polar": false, "nearest_neighbours_Å": {"Rh–Ga": 2.52, "Yb–Ga": 3.0, "Yb–Rh": 3.0}, "neighbours": {"Yb1": "12 Ga (4 at 3.13 and 8 at 3.24 Å) and 4 Rh at 3.36 Å", "Yb2": "4 Rh (2 at 3.00 and 2 at 3.06 Å) and 10 Ga (4 at 3.00, 4 at 3.12 and 2 at 3.52 Å)", "Rh1": "4 Ga at 2.56 Å, 4 Yb at 3.00 Å and 4 Rh at 3.00 Å [distorted cuboctahedron]", "Rh2": "6 Ga (2 at 2.52 and 4 at 2.57 Å), 2 Rh at 3.00 Å and 4 Yb (2 at 3.06 and 2 at 3.36 Å)", "Ga1": "3 Rh (1 at 2.56 and 2 at 2.57 Å), 4 Ga (2 at 2.61, 1 at 2.70 and 1 at 3.01 Å) and 3 Yb (2 at 3.00 and 1 at 3.13 Å)", "Ga2": "1 Rh at 2.52 Å, 4 Ga (1 at 2.59, 2 at 2.61 and 1 at 2.70 Å) and 5 Yb (2 at 3.12, 2 at 3.24 and 1 at 3.52 Å)"}, "lowest_mixture_of_other_formulas": [{"formula": "Yb2Rh3Ga5", "space_group": "Ibam", "share_of_atoms": 0.536, "formation_energy_eV_per_atom": -0.787, "structure_is_by_analogy": true}, {"formula": "Yb2Rh3Ga9", "space_group": "Cmcm", "share_of_atoms": 0.25, "formation_energy_eV_per_atom": -0.705, "structure_is_by_analogy": true}, {"formula": "YbGa2", "space_group": "P6_3/mmc", "share_of_atoms": 0.214, "formation_energy_eV_per_atom": -0.668, "structure_is_from": "the Materials Project"}], "energy_above_that_mixture_meV_per_atom": 42}, "structure": {"cell": {"a": 4.157, "b": 9.621, "c": 12.444}, "sites": [["Yb", "2a", 0, 0, 0], ["Yb", "4i", 0, 0, 0.3263], ["Rh", "2d", 0.5, 0, 0.5], ["Rh", "4h", 0, 0.2254, 0.5], ["Ga", "8l", 0, 0.2851, 0.1208], ["Ga", "8l", 0, 0.3656, 0.3289]], "relaxed_in": "r²SCAN", "before_relaxation": {"source": "a calculated one from the Materials Project", "space_group": "Immm", "cell": {"a": 4.255, "b": 9.766, "c": 12.598}, "sites": [["Yb", "2a", 0, 0, 0], ["Yb", "4i", 0, 0, 0.3258], ["Rh", "2d", 0.5, 0, 0.5], ["Rh", "4h", 0, 0.2182, 0.5], ["Ga", "8l", 0, 0.2901, 0.121], ["Ga", "8l", 0, 0.3631, 0.333]]}}, "notes_on_the_results": {"notes": ["The values with spin–orbit coupling rest on a further run, with no atom moved. All the others leave it out. In our tests on six compounds, our DFT code and VASP differed by 0.01 eV per atom on average in the coupling's effect on the formation energy. The states vary steeply with energy near the Fermi level, so their average can be far from the density at that level itself.", "The relaxed crystal is itself among the listed phases, one from the Materials Project, and the Materials Project or the COD lists a sample in its space group.", "The magnetic order is undecided, since the lowest states are too close to rank with confidence. One of them has a net moment of 0.5 μB per formula unit, and the values are for another.", "This is the lowest state found from nine collinear starts. The list's distances and energies, per magnetic atom, are from rougher runs with fewer k-points, on the structure relaxed from parallel spins. With the two compared states relaxed and with the full k-points, this state lies 2.1 meV per magnetic atom below the state that parallel spins led to. The list leaves out further states, from +0.1 up. The atoms that count as magnetic here are 2/3 of the Yb."]}, "run_times": {"relaxation_and_ground_state": ["Our DFT code, r²SCAN single point, 7 runs (14 atoms): from 15 s (135 k-points, light settings) to 69 s (135 k-points, spin-polarised, light settings) on 4 vCPUs (AMD EPYC), summing to 3.9 min.", "Our DFT code, r²SCAN single point, 27 runs: from 8 s (14 atoms, 180 k-points, spin-polarised, light settings) to 5.7 min (14 atoms, 375 k-points, spin-polarised) on 16 vCPUs (AMD EPYC), summing to 22 min.", "Our DFT code, r²SCAN relaxation, 3 runs (14 atoms): from 22 s (400 k-points, 3 steps) to 40 s (400 k-points, spin-polarised, 4 steps) on 16 vCPUs (AMD EPYC), summing to 96 s.", "Our DFT code, r²SCAN single point with band energies (14 atoms, 192 k-points, bands at 166 k-points): 30 s on 16 vCPUs (AMD EPYC).", "Our DFT code, r²SCAN single point with density of states (14 atoms, 81 k-points, 648-point k-mesh for the density of states): 13 s on 16 vCPUs (AMD EPYC).", "Our DFT code, r²SCAN+SOC single point with density of states (14 atoms, 81 k-points, 648-point k-mesh for the density of states): 65 s on 16 vCPUs (AMD EPYC).", "Together these used 7.1 vCPU-hours."]}}